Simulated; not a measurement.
{"what": "The least recoil energy that knocks WF off a surface, as in sputtering and in the ion step of plasma atomic layer etching", "surface": "bare W(110), then modified (added F: 3 in the cell, or 3.5 per nm²)", "kick": "It's given to the group WF, led by its W, with ligands that it shared with its neighbours, along the outward normal. All its atoms get the same velocity, whereas a real collision usually hits one. Of a recoil of the W alone, only 91% would be the motion of the group as a whole, so its threshold could be quite different.", "series": "Other records change the material, its ending, the modifier, its coverage, the kicked atoms or the angle.", "method": "Born–Oppenheimer molecular dynamics in plane-wave PAW DFT, with r²SCAN in VASP, a cutoff of 400 eV and no dipole correction. It has a shifted 2×2 mesh, Gaussian smearing of 0.2 eV, whose free energy it follows, and the PAW files F and W.", "search": "The kicked atoms are given one common velocity, and the rest start still, at 0 K. Velocity Verlet moves them on VASP's forces, with no thermostat and a time step that keeps each move under about 0.1 Å. As bonds stretch, the electrons are solved again from spin-polarised starts, and a lower state is taken. A trial near the threshold then goes back to about where that state became the lower. The energy that it still gains is added to the outward motion of the kicked atoms and their ligands. A trial ends once the leading atom has turned back, or has come clear, with whatever it carries, by 2.5 Å more than the covalent radii's sum and at least 4 Å, or by 0.8 Å less once it's over the whole slab and pulled by under 0.2 eV/Å. One that does neither in 1.6 ps or 700 steps, or that nears the slab's next image, counts as not leaving. One that is clear counts as leaving if it has energy to spare. That is its kinetic energy along the normal, less the binding that remains and the numerical drift of the total energy, of which a hot molecule, or one with atoms that weren't kicked, is charged only its rise's share. The binding comes from the slab and the fragment calculated apart, each neutral and as it stands. Kicks are tried until one that takes it off and one that doesn't lie within 6%. That assumes that a stronger kick never does less, which can fail where the atom runs into others or can take them with it. Where that seemed likely, a weaker kick was tried too.", "limits": "This is one site and one direction, and counts only the first flight. What leaves is taken to be neutral, and the electrons stay in their lowest state that was found. Their total spin is free to change, which a real flight may be too quick for, and would then cost more. There are no vibrations, which would spread the threshold, and no spin–orbit coupling, which would lower it for a heavy open-shell atom. It isn't the ion energy at which sputtering begins, since an ion passes on only part of its energy, and that has to be turned outwards.", "check_against_measurements": "Three thresholds in r²SCAN were checked against electron-beam damage. A threshold's largest part is the energy to free an atom, which was checked by 24 elements' cohesive energies, without zero-point or spin–orbit terms. In r²SCAN those are a mean of 0.36 eV (6%) off, and the differences between elements 0.51 eV (25%), of which 94% have the right sign. The three thresholds meet the marks that were set beforehand, but those differences miss theirs, of 20%, so a comparison between elemental solids is rough. W's own cohesive energy is 8.06 eV, 9.4% under the measured one (Kittel, 2005). Its bonds to other elements weren't checked.", "slab": "W₆₀F₃, over 85 Å². The slab was cut from the bulk crystal, with 5 atomic layers. The lowest 2 are held at the bulk's places. The modified layer is the lowest, in r²SCAN+rVV10 in our DFT code, of those that learned potentials proposed after 6,921 trial structures. A plasma leaves a layer that is less ordered, and often thicker. Its lattice is r²SCAN+rVV10's, from our DFT code. Its free atoms were relaxed in r²SCAN in VASP, to a largest force of 0.03 eV/Å.", "threshold_in_r²SCAN": {"eV": 11.4, "between_eV": [11.08, 11.69], "found": "as the middle of those two kicks, to within 2.7%", "the_W_leaves_just_above_it_as": "WF", "ratio_to_the_frozen_removal_energy": 1.08}, "the_kicked_atoms": {"about": "In r²SCAN, before the kick. Bonds are judged by distance, up to 1.25 times the covalent radii's sum, but none is counted between a compound's cations, and only one for an H on a non-metal. Bader's charges scatter by about 0.1 e between like atoms.", "kicked_mass_Da": 202.8, "depth_of_the_W_under_the_highest_atom_Å": 1.57, "bonds_to_the_rest_Å": {"W–W": [2.64, 2.69, 2.7, 2.71, 2.81, 2.85, 3.08, 3.15, 3.18, 3.2], "F–W": [2.1]}, "bonds_within_the_group_Å": {"W–F": [2.14]}, "Bader_charges_e": {"the_kicked_W": 0.22, "the_whole_group": -0.46, "mean_of_the_atoms_that_hold_it": {"W": 0.09}}}, "frozen_removal_energy": {"about": "The energy to take the kicked atoms far away with every atom frozen, theirs and the slab's, as single points on the r²SCAN structure. The slab and the free atoms are each neutral, and each the lowest that a few starting spins led to. The other methods start from r²SCAN's electronic states, and only rVV10 has long-range dispersion. Nothing relaxes, so it's more than a desorption energy.", "eV": {"r²SCAN": 10.57, "r²SCAN+rVV10": 11.04, "PBEsol": 11.67, "RPBE": 9.44}, "the_methods": "agree that it costs energy", "spread_eV": 2.23, "spread_%_of_r²SCAN's": 21.1, "moments_in_r²SCAN_μB": {"free WF": 5, "the slab that is left": 0.0}}, "trials_in_r²SCAN": [{"kick_eV": 11.08, "outcome": "the W turned back", "after_fs": 592, "steps_calculated": 204, "highest_rise_of_the_group's_centre_Å": 3.93, "gained_by_changes_of_spin_state_eV": 0.07, "drift_of_the_total_energy_%_of_the_kick": 0.0}, {"kick_eV": 11.69, "outcome": "WF leaves", "after_fs": 282, "steps_calculated": 111, "highest_rise_of_the_group's_centre_Å": 4.31, "kinetic_energy_along_the_normal_eV": 0.46, "binding_that_remains_eV": 0.15, "spare_eV": 0.29, "gained_by_changes_of_spin_state_eV": 0.03, "drift_of_the_total_energy_%_of_the_kick": 0.3}, {"kick_eV": 12.33, "outcome": "WF leaves", "after_fs": 256, "steps_calculated": 92, "highest_rise_of_the_group's_centre_Å": 4.53, "kinetic_energy_along_the_normal_eV": 1.0, "binding_that_remains_eV": 0.12, "spare_eV": 0.87, "gained_by_changes_of_spin_state_eV": 0.01, "drift_of_the_total_energy_%_of_the_kick": 0.1}, {"kick_eV": 15.1, "outcome": "WF leaves", "after_fs": 187, "steps_calculated": 73, "highest_rise_of_the_group's_centre_Å": 4.75, "kinetic_energy_along_the_normal_eV": 3.69, "binding_that_remains_eV": 0.1, "spare_eV": 3.56, "gained_by_changes_of_spin_state_eV": 0.01, "drift_of_the_total_energy_%_of_the_kick": 0.2}], "the_slowest_flight_that_left": {"about": "In r²SCAN, after the kick of 11.69 eV. The rise, the kinetic energy and the pull are along the normal, for the centre of mass of the kicked atoms with any ligands that hung on them, less any that have broken away. Their moment is that within the PAW spheres, which hold only part of it.", "columns": ["fs", "rise_Å", "kinetic_energy_eV", "the_cell's_potential_energy_eV", "pull_back_eV_per_Å", "moment_μB"], "rows": [[16.15, 0.53, 10.42, 1.22, 3.53, 0.0], [33.42, 1.05, 8.71, 2.67, 3.24, 0.0], [49.95, 1.5, 7.1, 4.01, 4.19, 0.0], [72.26, 2.03, 4.79, 5.88, 3.73, 2.46], [96.81, 2.5, 3.14, 7.22, 3.25, 2.92], [131.26, 3.01, 1.73, 9.16, 2.28, 3.56], [177.03, 3.51, 0.91, 10.04, 1.07, 3.74], [239.14, 4.01, 0.55, 10.19, 0.46, 3.92]], "hardest_pull_eV_per_Å": 5.03, "at_a_rise_of_Å": 1.79, "as_WF_comes_clear": {"angle_from_the_normal_deg": 18, "kinetic_energy_of_its_sideways_motion_eV": 0.05, "kinetic_energy_of_its_rotation_and_vibration_eV": 0.29, "kinetic_energy_of_the_slab_eV": 0.75, "largest_move_of_an_atom_of_the_slab_Å": 1.23}}, "tests_of_the_method": {"The frozen removal energy in r²SCAN on a shifted 4×4 mesh": {"eV": 10.64, "difference_eV": 0.06, "difference_%": 0.6}, "The frozen removal energy in r²SCAN with harder or semicore PAW files at 600 eV": {"eV": 10.42, "difference_eV": -0.15, "difference_%": -1.4}}, "structure": {"about": "In Å, with atoms counted from 0.", "cell": [[10.485, 0.0, 0.0], [-3.813, 8.088, 0.0], [0.0, 0.0, 24.5]], "symbols": ["W", "W", "W", "W", "W", "W", "W", "W", "W", "W", "W", "W", "W", "W", "W", "W", "W", "W", "W", "W", "W", "W", "W", "W", "W", "W", "W", "W", "W", "W", "W", "W", "W", "W", "W", "W", "W", "W", "W", "W", "W", "W", "W", "W", "W", "W", "W", "W", "W", "W", "W", "W", "W", "W", "W", "W", "W", "W", "W", "W", "F", "F", "F"], "positions": [[-0.477, 4.718, 2.0], [0.0, 7.414, 2.0], [1.43, 0.674, 2.0], [1.906, 3.37, 2.0], [2.383, 6.066, 2.0], [4.289, 2.022, 2.0], [4.766, 4.718, 2.0], [5.242, 7.414, 2.0], [6.672, 0.674, 2.0], [7.149, 3.37, 2.0], [-2.86, 6.066, 2.0], [-0.953, 2.022, 2.0], [0.953, 5.392, 4.235], [5.242, 0.0, 4.235], [2.86, 1.348, 4.235], [3.336, 4.044, 4.235], [3.813, 6.74, 4.235], [5.719, 2.696, 4.235], [6.196, 5.392, 4.235], [0.0, 0.0, 4.235], [8.102, 1.348, 4.235], [-1.906, 4.044, 4.235], [-1.43, 6.74, 4.235], [0.477, 2.696, 4.235], [2.385, 6.062, 6.48], [6.668, 0.667, 6.465], [4.286, 2.021, 6.477], [4.759, 4.711, 6.467], [5.246, 7.411, 6.453], [7.145, 3.369, 6.457], [-2.856, 6.067, 6.457], [1.434, 0.681, 6.465], [-0.957, 2.025, 6.453], [-0.47, 4.725, 6.467], [0.003, 7.415, 6.477], [1.904, 3.374, 6.48], [3.822, 6.738, 8.699], [8.102, 1.336, 8.675], [5.709, 2.692, 8.706], [6.199, 5.403, 8.682], [0.0, 0.012, 8.676], [-1.91, 4.032, 8.682], [-1.42, 6.744, 8.706], [2.863, 1.347, 8.716], [0.467, 2.698, 8.699], [0.951, 5.4, 8.745], [5.239, 0.001, 8.716], [3.338, 4.036, 8.745], [5.246, 7.413, 10.828], [-0.957, 2.023, 10.828], [7.208, 3.362, 10.786], [-2.919, 6.075, 10.786], [1.417, 0.681, 10.836], [-0.533, 4.704, 10.878], [-0.039, 7.471, 10.909], [4.329, 1.966, 10.91], [1.825, 3.33, 10.877], [2.464, 6.106, 10.877], [6.685, 0.667, 10.836], [4.822, 4.733, 10.878], [-0.154, 6.017, 12.475], [4.447, 3.421, 12.475], [2.146, 4.718, 12.449]], "held_atoms": [0, 1, 2, 3, 4, 5, 6, 7, 8, 9, 10, 11, 12, 13, 14, 15, 16, 17, 18, 19, 20, 21, 22, 23], "kicked_atoms": [54, 60], "direction_of_the_kick": [0, 0, 1], "moves_of_over_0.2_Å_by_the_end_of_the_trial_at_11.69_eV": {"W 54": [-0.42, -0.44, 4.5], "W 55": [0.03, 0.23, 0.06], "W 59": [-0.14, 0.03, 0.19], "F 60": [0.43, 2.76, 2.4], "F 61": [0.23, 0.06, 0.23], "F 62": [-1.18, 0.28, -0.22]}}, "run_times": ["r²SCAN relaxation in VASP (63 atoms): 1,518 s on 32 vCPUs (AMD EPYC).", "single point in VASP (r²SCAN), 9 runs (61 to 63 atoms): 198 to 1,658 s each on 32 vCPUs (AMD EPYC, Intel Xeon).", "single points of a free atom or molecule in VASP, in several spin states (r²SCAN), 5 runs (2 atoms): 243 to 560 s each on 16 vCPUs (AMD EPYC, Intel Xeon).", "a leg of a r²SCAN trajectory in VASP, 20 runs (63 atoms): 1,894 to 9,129 s each on 32 vCPUs (AMD EPYC, Intel Xeon).", "single points in VASP (r²SCAN, r²SCAN+rVV10, PBEsol, RPBE), 2 runs (61 to 63 atoms): 388 to 393 s each on 32 vCPUs (AMD EPYC).", "single points of a free atom or molecule in VASP, in several spin states (r²SCAN, r²SCAN+rVV10, PBEsol, RPBE) (2 atoms): 349 s on 16 vCPUs (AMD EPYC).", "r²SCAN single point in VASP, with Bader's charges by critic2 (63 atoms): 225 s on 32 vCPUs (AMD EPYC)."]}